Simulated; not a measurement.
{"formula": "ScCrO3", "space_group": "P2_13", "property": "magnetic ground state among collinear orders", "method": {"name": "r²SCAN+U (U = 1 eV on Cr)", "program": "dft", "known_error": "On oxides and halides with a U in our tests, it told rightly whether a magnet has a net moment or is an antiferromagnet in 158 of 184, missed measured ordered moments by 0.3 μB on average, and gave an order to 10 of 11 that really have none. Its competing phases and elements may have used any of our builds. Put on one zero, their energies agreed within 0.13 meV per atom in nine of ten, but about one magnetic run in fifty ended in another state."}, "notes": ["The moments are spins alone, and a site's is that within a sphere whose radius is about 0.4 of its atom's shortest bond.", "In our tests on oxides, the gap in r²SCAN with a U missed measured ones by 0.5 eV on average, and was about as often too wide as too narrow."], "caution": "Some of these results are doubtful; see the notes after them.", "structure": {"cell": {"a": 6}, "sites": [["Sc", "4a", 0.368, 0.368, 0.368], ["Cr", "4a", 0.0929, 0.0929, 0.0929], ["O", "12b", 0.0211, 0.277, 0.3625]], "relaxed_in": "r²SCAN+U (U = 1 eV on Cr)", "starting_structure": "a calculated one from the Alexandria database"}, "values": {"magnetic_order": "antiferromagnetic", "kind_of_order_is_decided_in_this_method": true, "net_moment_μB_per_formula_unit": 0.0, "site_moments_μB": {"Cr": [2.43, -2.43]}, "list_of_orders": [{"order": "spins opposed in 2/3 of the Cr–Cr pairs at 3.71 Å, 2/3 at 5.22 Å, 1/3 at 6.00 Å and 1/3 at 6.03 Å", "energy_meV_per_magnetic_atom": -2.6}, {"order": "the ground state's order (spins opposed in 2/3 of the Cr–Cr pairs at 3.71 Å, 2/3 at 5.22 Å, none at 6.00 Å and 2/3 at 6.03 Å)", "energy_meV_per_magnetic_atom": -2.6}, {"order": "spins opposed in 2/3 of the Cr–Cr pairs at 3.71 Å, 1/3 at 5.22 Å, 2/3 at 6.00 Å and 1/3 at 6.03 Å", "energy_meV_per_magnetic_atom": -2.4}, {"order": "spins opposed in 2/3 of the Cr–Cr pairs at 3.71 Å, 1/3 at 5.22 Å, 1/3 at 6.00 Å and 2/3 at 6.03 Å", "energy_meV_per_magnetic_atom": -2.4}, {"order": "parallel spins", "energy_meV_per_magnetic_atom": 0}]}, "ground_state": {"method": "r²SCAN+U", "program": "dft", "energy_above_hull_meV_per_atom": 87}, "notes_on_the_results": {"notes": ["By their coarse meshes of k-points, the list's energies can be several meV off.", "Another structure of this formula, one from the Materials Project in space group Pnma, lies 63 meV per atom below the crystal.", "Spins are opposed in 2/3 of the Cr–Cr pairs at 3.71 Å and in 2/3 at 5.21 Å. The spins form alternating (100) layers, 1.1 to 1.9 Å apart.", "This is the lowest state found from nine collinear starts. The list's distances and energies, per Cr, are from rougher runs with fewer k-points, on the structure relaxed from parallel spins. With the two compared states relaxed and with the full k-points, this state lies 3.7 meV per Cr below parallel spins. The list leaves out further states, from −2.0 up."]}}